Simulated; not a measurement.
{"formula": "RbSn2(PO4)3", "space_group": "R-3", "property": "electric field gradients and quadrupole couplings", "method": {"name": "r²SCAN", "program": "dft", "known_error": "In our tests on 74 crystals, 83 quadrupole couplings of various elements lay typically 10% from the measured ones, and within 25% four times in five, though small ones can be far off."}, "notes": ["The gradients are for atoms at rest. Vzz is the tensor's principal value of largest size. A coupling is the size of eQVzz/h, for the isotope's tabulated quadrupole moment Q (Stone, IAEA, INDC(NDS)-0833, 2021). A site's number counts its element's sites in the structure's order.", "Spin–orbit coupling is left out, which can move the gradients at and beside Sn. In our tests it moved some heavy elements' by next to nothing, and Bi's in Bi₂Se₃ by over half.", "The remaining notes are on the crystal's structure and ground state.", "The gap in r²SCAN is typically 20 to 30% too narrow, by our tests."], "caution": "Some of these results are doubtful; see the notes after them.", "structure": {"cell": {"a": 8.332, "c": 24.115}, "sites": [["Rb", "3a", 0, 0, 0], ["Rb", "3b", 0, 0, 0.5], ["Sn", "6c", 0, 0, 0.1493], ["Sn", "6c", 0, 0, 0.3443], ["P", "18f", 0.0017, 0.2894, 0.2505], ["O", "18f", 0.0299, 0.8265, 0.0955], ["O", "18f", 0.0392, 0.2174, 0.1965], ["O", "18f", 0.0743, 0.8557, 0.3964], ["O", "18f", 0.0896, 0.8593, 0.7042]], "relaxed_in": "r²SCAN", "starting_structure": "a measured one from the Crystallography Open Database"}, "values": {"sites": {"Rb1": {"Vzz_1e21_V_per_m2": -8.17, "asymmetry": 0.0, "Vzz_axis": "along c", "isotope": "87Rb", "quadrupole_coupling_size_MHz": 26.4, "highest_NQR_line_MHz": 13.2}, "Rb2": {"Vzz_1e21_V_per_m2": -5.77, "asymmetry": 0.0, "Vzz_axis": "along c", "isotope": "87Rb", "quadrupole_coupling_size_MHz": 18.6, "highest_NQR_line_MHz": 9.32}, "Sn1": {"Vzz_1e21_V_per_m2": -3.01, "asymmetry": 0.0}, "Sn2": {"Vzz_1e21_V_per_m2": -2.07, "asymmetry": 0.0}, "P": {"Vzz_1e21_V_per_m2": -0.75, "asymmetry": 0.91}, "O1": {"Vzz_1e21_V_per_m2": 11.7, "asymmetry": 0.32, "isotope": "17O", "quadrupole_coupling_size_MHz": 7.26, "highest_NQR_line_MHz": 2.13}, "O2": {"Vzz_1e21_V_per_m2": 12.0, "asymmetry": 0.22, "isotope": "17O", "quadrupole_coupling_size_MHz": 7.42, "highest_NQR_line_MHz": 2.21}, "O3": {"Vzz_1e21_V_per_m2": 12.2, "asymmetry": 0.17, "isotope": "17O", "quadrupole_coupling_size_MHz": 7.55, "highest_NQR_line_MHz": 2.25}, "O4": {"Vzz_1e21_V_per_m2": 10.9, "asymmetry": 0.36, "isotope": "17O", "quadrupole_coupling_size_MHz": 6.78, "highest_NQR_line_MHz": 1.98}}}, "ground_state": {"method": "r²SCAN", "program": "dft", "energy_above_hull_meV_per_atom": 0, "magnetic_order": "none"}, "notes_on_the_results": {"notes": ["Where the asymmetry is near 1, Vzz's sign and axis say little."]}, "run_times": {"this_property": ["r²SCAN single point with electric field gradients (36 atoms, 98 k-points): 19 s on 16 vCPUs (AMD EPYC)."]}}